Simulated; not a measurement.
{"formula": "Sc9Hf2Zr", "space_group": "P4/mmm", "property": "relaxed structure and formation energy", "method": {"name": "r²SCAN", "program": "dft", "known_error": "On alloys and other crystals with few anions or none in our tests, it missed measured formation enthalpies by 0.05 eV per atom and volumes by 1.5% on average. Its competing phases and elements may have used any of our builds. Put on one zero, their energies agreed within 0.13 meV per atom in nine of ten, but about one magnetic run in fifty ended in another state."}, "notes": ["A learned potential took the relaxation's first steps, and DFT finished it. No distortion of lower symmetry was looked for, except any that an order of spins or orbitals brings, so the crystal may be unstable against one.", "The values with spin–orbit coupling rest on a further run, with no atom moved and the spins started along c. All the others leave it out.", "The hull is built from a list of measured and predicted phases of these elements, in the same method. Most of those were relaxed by a learned potential and then loosely by DFT, which in a few left the potential's cell as it was.", "In our tests the cohesive energies of 22 transition metals missed by 0.4 eV per atom on average, and a compound carries its elements' errors in proportion.", "The states at the Fermi level are averaged over about 0.1 eV.", "A label such as Sc1 counts that element's sites, in the structure's order.", "The formation energy is relative to hcp Sc (ferromagnetic in r²SCAN, unlike the real metal; the moments lower that metal by about 40 meV per Sc atom), hcp Hf and ω-Zr (lower in r²SCAN than its usual form).", "Our list of phases has no other structure of this formula, so none was compared.", "r²SCAN can give a metal moments that are too large, or that the real one lacks, and can choose the wrong order."], "caution": "Some of these results are doubtful; see the notes after them.", "structure": {"cell": {"a": 4.683, "c": 13.19}, "sites": [["Sc", "1a", 0, 0, 0], ["Sc", "2e", 0, 0.5, 0.5], ["Sc", "2g", 0, 0, 0.3334], ["Sc", "4i", 0, 0.5, 0.1682], ["Hf", "2h", 0.5, 0.5, 0.3336], ["Zr", "1c", 0.5, 0.5, 0]], "relaxed_in": "r²SCAN", "before_relaxation": {"source": "a calculated one from the Alexandria database", "space_group": "P4/mmm", "cell": {"a": 4.55, "c": 13.673}, "sites": [["Sc", "1a", 0, 0, 0], ["Sc", "2e", 0, 0.5, 0.5], ["Sc", "2g", 0, 0, 0.3337], ["Sc", "4i", 0, 0.5, 0.1678], ["Hf", "2h", 0.5, 0.5, 0.3334], ["Zr", "1c", 0.5, 0.5, 0]]}}, "values": {"formation_energy_eV_per_atom": 0.108, "energy_above_hull_meV_per_atom": 113, "cohesive_energy_eV_per_atom": 4.45, "band_gap_eV": 0.0, "states_at_fermi_level_per_eV_per_atom": 0.99, "unenhanced_sommerfeld_coefficient_mJ_per_K2_per_mol_of_atoms": 2.34, "density_g_per_cm3": 4.9, "volume_Å3_per_atom": 24.1, "magnetic_order": "ferrimagnetic", "kind_of_order_is_decided_in_this_method": false, "net_moment_μB_per_formula_unit": 0.05, "formation_energy_with_spin_orbit_eV_per_atom": 0.107, "band_gap_with_spin_orbit_eV": 0.0, "states_at_fermi_level_with_spin_orbit_per_eV_per_atom": 1.07, "dimensions_of_bonding": 3, "is_polar": false, "nearest_neighbours_Å": {"Sc–Hf": 3.2, "Sc–Sc": 3.2, "Sc–Zr": 3.23}, "neighbours": {"Sc1": "8 Sc at 3.23 Å and 4 Zr at 3.31 Å [cuboctahedron]", "Sc2": "4 Hf at 3.21 Å and 8 Sc (4 at 3.21 and 4 at 3.31 Å) [cuboctahedron]", "Sc3": "8 Sc (4 at 3.20 and 4 at 3.21 Å) and 4 Hf at 3.31 Å [cuboctahedron]", "Sc4": "8 Sc (2 at 3.20, 2 at 3.23 and 4 at 3.31 Å), 2 Hf at 3.20 Å and 2 Zr at 3.23 Å [cuboctahedron]", "Hf": "12 Sc (4 at 3.20, 4 at 3.21 and 4 at 3.31 Å) [cuboctahedron]", "Zr": "12 Sc (8 at 3.23 and 4 at 3.31 Å) [cuboctahedron]"}, "lowest_mixture_of_other_formulas": [{"formula": "Sc", "share_of_atoms": 0.725}, {"formula": "ScHf5", "space_group": "P-62m", "share_of_atoms": 0.15, "formation_energy_eV_per_atom": -0.006, "structure_is_from": "the Materials Project"}, {"formula": "HfZr2", "space_group": "P6/mmm", "share_of_atoms": 0.125, "formation_energy_eV_per_atom": -0.03, "structure_is_from": "OQMD"}], "energy_above_that_mixture_meV_per_atom": 113}, "notes_on_the_results": {"notes": ["Another order lies about as low in the rougher runs, and the net moment is small, so the kind of order isn't decided.", "In its magnetic order, a distortion shifts atoms by up to 0.02 Å, which is averaged out in the structure that is given."]}, "run_times": {"relaxation_and_ground_state": ["The learned potential PET-MAD, first guess at the structure, which DFT may not use (12 atoms): 14 s on 4 vCPUs (AMD EPYC).", "r²SCAN single point, 27 runs (12 atoms): from 13 s (128 k-points, light settings) to 4.8 min (128 k-points, spin-polarised, light settings) on 4 vCPUs, summing to 44 min.", "r²SCAN single point, 6 runs (spin-polarised): from 26 s (12 atoms, 324 k-points) to 84 s (24 atoms, 64 k-points, light settings) on 16 vCPUs, summing to 5.3 min.", "r²SCAN relaxation, 4 runs (12 atoms, spin-polarised): from 32 s (324 k-points, 5 steps) to 62 s (128 k-points, 8 steps) on 16 vCPUs, summing to 3.2 min.", "r²SCAN single point, 2 runs (24 atoms, 64 k-points, spin-polarised, light settings): 4.3 to 4.8 min each on 16 vCPUs (AMD EPYC).", "r²SCAN single point with band energies (12 atoms, 324 k-points, bands at 102 k-points, spin-polarised): 50 s on 16 vCPUs (AMD EPYC).", "r²SCAN single point with density of states (12 atoms, 72 k-points, 576-point k-mesh for the density of states, spin-polarised): 29 s on 16 vCPUs (AMD EPYC).", "r²SCAN+SOC single point with density of states (12 atoms, 72 k-points, 576-point k-mesh for the density of states): 5.0 min on 16 vCPUs (Intel Xeon).", "Together these used 9.4 vCPU-hours."]}}